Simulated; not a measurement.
{"formula": "CaIr2Ge2", "space_group": "I4/mmm", "property": "orbital make-up of the electronic states", "method": {"name": "r²SCAN, with Löwdin's projections of the states", "program": "our DFT code", "known_error": "In our tests on 61 crystals, our DFT code and VASP agreed within 0.05 eV on a centre and 1 point on a share nine times in ten, but another choice of orbitals often changes a share by 10 to 60% of itself, and typically moves a centre by 0.1 eV, or by 0.3 for an early metal's d and 0.7 for a metal's p."}, "notes": ["Our DFT code projects the states on free atoms' orbitals, made orthogonal by Löwdin's method, and our own script averages over energy, so counts and shares are approximate.", "A shell's centre is the mean energy of the middle 80% of its filled states, over all its element's atoms, and its marks are the means around their 10% and 90% points. Its count includes its share of the bonds, so a formally empty shell has one too.", "Energies are from the Fermi level, and states are counted down to −12 eV, or −17 for Ge 4s and Ge 4p. A shell may have gaps between its marks, so its centre is a mean and needn't be a level. Weight in a distant band can pull a mark far out, and the centre too.", "Densities of states are of both spins, and are converged to about 5%, except beside narrow peaks and in dips. Those at the Fermi level are averaged over about 0.1 eV, so beside a steep edge they take in its tail.", "The rest of the states lies in shells that aren't named, such as most elements' outer s, or in no orbital, as between the atoms. Most metals' empty p shells aren't projected on, so their neighbours' counts and shares take in part of that weight.", "The empty d shell of Ca is projected on for the shares, and not for the counts.", "The d shell of Ca is wide enough to take in part of the neighbours' states, so its weight at the Fermi level can be too high.", "These states are calculated without spin–orbit coupling, which would split Ir 5d."], "structure": {"cell": {"a": 4.16, "c": 10.357}, "sites": [["Ca", "2a", 0, 0, 0], ["Ir", "4d", 0, 0.5, 0.25], ["Ge", "4e", 0, 0, 0.375]], "relaxed_in": "r²SCAN", "starting_structure": "a calculated one from the Materials Project"}, "values": {"filled_shells": {"Ir 5d": {"electrons_per_atom": 8.2, "centre_eV": -3.25, "lower_mark_eV": -5.8, "upper_mark_eV": -1.4}, "Ge 4s": {"electrons_per_atom": 1.5, "centre_eV": -9.69, "lower_mark_eV": -11.4, "upper_mark_eV": -3.3}, "Ge 4p": {"electrons_per_atom": 3.0, "centre_eV": -4.27, "lower_mark_eV": -7.0, "upper_mark_eV": -1.4}}, "states_at_the_fermi_level_per_eV_per_atom": 0.25, "mean_states_per_eV_per_atom_in_ranges_from_the_fermi_level": {"−1.5 to 0 eV": 0.38, "−0.3 to 0 eV": 0.26, "0 to 0.3 eV": 0.26, "0 to 1.5 eV": 0.45}, "shares_at_the_fermi_level_percent": {"Ir 5d": 40, "Ge 4p": 26, "Ca 3d": 14, "Ge 4s": 5, "the rest": 15}, "states_at_the_fermi_level_per_eV_per_atom_of_its_element": {"Ca 3d": 0.18, "Ir 5d": 0.25, "Ge 4s": 0.033, "Ge 4p": 0.16}}, "ground_state": {"method": "r²SCAN", "program": "our DFT code", "energy_above_hull_meV_per_atom": 0, "magnetic_order": "none"}, "notes_on_the_results": {"notes": ["Within 1.5 eV of the Fermi level the density of states, per eV and atom and averaged over about 0.1 eV, is highest (0.99) at +1.35 eV. Within 1.5 eV of the Fermi level it is lowest (0.25) at the Fermi level."]}, "run_times": {"this_property": ["Our DFT code, r²SCAN single point with density of states, 2 runs (5 atoms, 9×9×9 k-mesh, 17×17×17 k-mesh for the density of states): 26 s each on 4 vCPUs (AMD EPYC).", "Of these, the runs added for the analysis of the shells used 1.7 vCPU-minutes.", "Of these, the runs added for the analysis of the Fermi level used 1.7 vCPU-minutes."]}}